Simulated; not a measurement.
{"formula": "Nb5Si3", "space_group": "I4/mcm", "property": "relaxed structure and ground state", "method": {"name": "revPBE+D3", "program": "dft", "in_general": "The crystal is relaxed with density functional theory in a plane-wave PAW code, using revPBE+D3, with spin. That is revPBE, a GGA functional, with the D3(BJ) correction for dispersion forces. DFT starts from a learned potential's guess (PET-MAD or PET-OMat) where that lies near the starting structure, and from the starting structure too where the guess goes far. A few collinear magnetic orders are tried wherever a moment survives, and the relaxation keeps the starting symmetry unless such an order lowers it. All this is at 0 K, for perfectly ordered crystals, without zero-point energy, spin–orbit coupling or a Hubbard U."}, "structure": {"cell": {"a": 6.491, "c": 11.691}, "sites": [["Nb", "4c", 0, 0, 0], ["Nb", "16l", 0.1657, 0.6657, 0.1498], ["Si", "4a", 0, 0, 0.25], ["Si", "8h", 0.3706, 0.8706, 0]], "relaxed_in": "revPBE+D3", "starting_structure": "a measured one from the Crystallography Open Database", "before_relaxation": {"space_group": "I4/mcm", "cell": {"a": 6.57, "c": 11.884}, "sites": [["Nb", "4c", 0, 0, 0], ["Nb", "16l", 0.166, 0.666, 0.15], ["Si", "4a", 0, 0, 0.25], ["Si", "8h", 0.375, 0.875, 0]]}}, "values": {"volume_Å3_per_atom": 15.39, "density_g_per_cm3": 7.4, "formation_energy_eV_per_atom": -0.803, "band_gap_eV": 0.0, "magnetic_order": "none"}, "measured": ["Measured at an unlisted temperature: a = 6.570 Å and c = 11.884 Å (Monatshefte für Chemie 86, 859, 1955; COD 1528784). The relaxed volume is 4.0% smaller. In the measured cell, the relaxed fractional coordinates put every atom within 0.05 Å of its measured place. One Si atom's nearest Si in the measured crystal lies at 2.32 Å, and in the relaxed one those two lie 2.38 Å apart. Either the calculation or the measurement may be at fault, since published coordinates are often much less sure than the cell."], "notes_on_the_results": {"notes": ["Relaxed Nb₅Si₃: space group I4/mcm, 16 atoms in the primitive cell, 15.39 Å³ per atom, 7.40 g/cm³", "Neighbours: Nb1 has 6 Si (4 at 2.55 and 2 at 2.92 Å) and 8 Nb at 2.99 Å. Nb2 has 5 Si (1 at 2.57, 2 at 2.61 and 2 at 2.69 Å) and 11 Nb at 2.81 to 3.50 Å. Si1 has 10 Nb (8 at 2.69 and 2 at 2.92 Å). Si2 has 1 Si at 2.38 Å and 8 Nb (2 at 2.55, 2 at 2.57 and 4 at 2.61 Å).", "Formation energy: −0.803 eV per atom, from bcc Nb (space group Im-3m) and Si (space group Fd-3m).", "Magnetism: no moments. No lower state came from starting with parallel spins.", "Band gap (revPBE+D3): none, so it is a metal. The density of states at the Fermi level, averaged over about 0.1 eV, is 0.38 per eV per atom."]}, "run_times": {"this_calculation": ["revPBE+D3 single point, 5 runs (16 atoms): from 17 s (147 k-points, light settings) to 40 s (432 k-points) on 4 vCPUs (Intel Xeon), summing to 2.5 min.", "revPBE+D3 relaxation (16 atoms, 144 k-points, 6 steps): 46 s on 4 vCPUs (Intel Xeon).", "revPBE+D3 single point with band energies (16 atoms, 200 k-points, bands at 90 k-points): 5 s on 16 vCPUs (AMD EPYC).", "s-dftd3, D3 dispersion energies at several volumes (16 atoms): 1 s on 4 vCPUs (AMD EPYC).", "Together these used 14 vCPU-minutes."]}}